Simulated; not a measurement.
{"subject": "Diffusion of one Nb adatom on monolayer 1T-PtS₂", "series": ["Adatoms on monolayer 1T-PtS₂, in which the adatom changes", "Nb adatoms on free-standing monolayers, in which the monolayer changes"], "substrate": "The cell has Pt₁₆S₃₂ and one adatom, in 14.09 × 14.09 Å at 60°, and is 18.0 Å high. The sheet is free-standing, with no atom held, and its unstrained r²SCAN+rVV10 lattice constant is 3.523 Å. The clean slab was relaxed in each semilocal method, also from one random shake, which found nothing lower by over 0.02 eV.", "method": {"r²SCAN+rVV10": "Plane-wave PAW in the DFT code, with a cutoff of 570 eV (the middle of a smooth one), 2 × 2 k-points centred on Γ, Gaussian smearing of 0.01 eV extrapolated to zero, and a dipole correction. Spin is collinear, with a free moment. Each site and saddle is converged to 0.03 eV/Å on DFT's own forces, and each saddle's DFT curvature along its path is negative or nearly zero, unless a doubt says otherwise. Forces had an SCF tolerance of 1e-6 eV an atom, which is looser than the default. Each energy had the default, and the program's search for lower electronic states.", "rev-vdW-DF2": "Converged in the same way at its own lattice constant (+0.8%), with a cutoff of 420 eV. Its points began at r²SCAN+rVV10's, and it had no search of its own for other sites or paths.", "PBEsol": "Converged in the same way at its own lattice constant (+0.3%), with a cutoff of 420 eV. Its points began at r²SCAN+rVV10's, and it had no search of its own for other sites or paths.", "HSE06+D3(BJ)": "Single points on r²SCAN+rVV10's structures, at 420 eV, with the search for lower electronic states. D3 has its published weights, under which its coefficients can jump along a path, so the barriers are HSE06's without it. Only each route's highest saddle was repeated.", "search": "The learned potential PET-MAD-S v1.6.0 and then PET-OMat-S v1.0.0, corrected to this case's 59 r²SCAN+rVV10 points, proposed the structures. From 8 unlike places it found 5 sites and traced 32 paths between sites. Exchange with the surface's atoms isn't covered. Every energy here is DFT's, but which sites a saddle joins, and the stability of each point in other directions, rest on that corrected potential.", "left_out": "The energies have no zero-point or thermal part, and no spin–orbit coupling. The cell is neutral, and the surface has no defects but those named."}, "known_errors": ["Against 87 measured barriers on flat faces, mostly of metals, r²SCAN+rVV10's median error is 26% (0.08 eV), more often too high than too low, which misses our mark of 20%. Between cases that share an adatom or a substrate and differ by over 0.1 eV, it has the right order in 169 of 186 pairs, with a mean error of 47% of the mean difference. The measurements have errors too, and those of different laboratories sometimes differ severalfold. Only 9 of them aren't on metals (Ge(001), Si(001), TiO2(110), graphene), and there the median error is 31% (0.09 eV), or 26% in PBEsol.", "Against 26 measured adsorption energies of metal atoms, nearly all on metals, r²SCAN+rVV10's median error is 26% (0.53 eV; always guessing the measured median gives 15%), and it binds too strongly in 21. That misses our mark of 10%.", "A harder search from other starts, begun on another potential, was made for 10 random cases of this sort. It changed 1 of 8 barriers by over 0.03 eV (+0.03 eV), and 1 more had a value in only one of the searches. Rearranged structures are only met by chance, and it met one over 0.1 eV below the usual search's lowest in none of those cases. In one its lowest site was 0.4 eV (15%) higher.", "In 5 random cases on sheets, a wider cell changed barriers by a mean of 0.01 eV (2% of their mean size) and at most 0.02 eV, and adsorption energies by a mean of 0.03 eV (1% of their mean size) and at most 0.08 eV. In 1 case the larger cell gave no barrier."], "meanings": "An adsorption energy is from the clean slab and the free atom, and is negative where the atom binds. A barrier for hopping is the highest saddle on the lowest route that was found from the adatom's lowest site to a copy of it, less that site's energy. A structure counts as rearranged, and not as a site, if an atom of the slab has left its place, or if the adatom lies over 2 Å below where it would touch the slab from above (by covalent radii).", "doubts": ["Some of these results are doubtful; see the notes after them."], "energies_eV": {"barrier for hopping, in the easiest direction": {"r²SCAN+rVV10": 0.851, "rev-vdW-DF2": 1.154, "PBEsol": 1.339, "HSE06": 0.878}, "adsorption energy": {"r²SCAN+rVV10": -4.324, "rev-vdW-DF2": -5.003, "PBEsol": -5.315, "HSE06+D3(BJ)": -4.495}, "adsorption energy in the rearranged structure": {"r²SCAN+rVV10": -6.431}}, "agreement_between_methods": ["The barrier for hopping spans 0.488 eV among these 4 methods, or 46% of their mean size.", "The adsorption energy spans 0.991 eV among these 4 methods, or 21% of their mean size.", "They agree on the sign of each energy that more than one of them gives."], "routes_in_r²SCAN+rVV10": {"barrier for hopping, in the easiest direction": "Routes of this height span the whole plane. On the corrected potential one of them has 4 moves, of 0.7, 1.5, 1.5 and 0.7 Å, and advances by (-1.8, 3.1) Å."}, "sites_and_saddles_in_r²SCAN+rVV10": {"lowest site": {"nearest_neighbours_A": "3 S at 2.38, 1 S at 2.53, 2 Pt at 2.71, 1 Pt at 2.72", "height_over_the_clean_slab's_outermost_atom_A": 0.41, "most_displaced_atom_of_the_slab": "S, by 0.84 Å", "adatom's_Bader_charge_e": 1.66, "adatom's_Hirshfeld_moment_muB": 0.64, "cell's_moment_muB": 1.0, "highest_filled_and_lowest_empty_level_at_the_sampled_k_points_from_the_vacuum_eV": {"r²SCAN+rVV10": [-5.23, -4.89], "HSE06+D3(BJ)": [-5.57, -4.58]}, "atoms_around_the_adatom_A": "Nb 0.00 0.00 0.00; S -1.74 -1.63 0.15; S 0.00 2.33 -0.50; S 1.73 -1.63 0.15; S 0.00 -0.13 -2.53; Pt -1.74 1.19 -1.70; Pt 1.74 1.19 -1.70; Pt 0.00 -2.35 -1.37; S -3.50 2.16 -0.48; S 3.50 2.16 -0.48"}, "saddle of the hop": {"energy_over_the_lowest_site_eV": 0.851, "nearest_neighbours_A": "1 S at 2.31, 1 S at 2.41, 1 Pt at 2.58, 1 S at 2.73", "height_over_the_clean_slab's_outermost_atom_A": 1.03, "most_displaced_atom_of_the_slab": "S, by 0.72 Å", "adatom's_Bader_charge_e": 1.36, "adatom's_Hirshfeld_moment_muB": 1.88, "cell's_moment_muB": 3.0, "highest_filled_and_lowest_empty_level_at_the_sampled_k_points_from_the_vacuum_eV": {"r²SCAN+rVV10": [-4.84, -4.52], "HSE06+D3(BJ)": [-5.07, -4.23]}, "adatom's_rough_share_of_the_motion_along_the_path": 0.36, "atoms_around_the_adatom_A": "Nb 0.00 0.00 0.00; S 1.60 1.55 -0.63; S -0.74 -1.99 -1.15; Pt -0.74 0.05 -2.47; S -2.31 1.06 -1.00; S 2.55 -1.70 -0.75; Pt 2.92 0.22 -2.12; S 1.19 -0.80 -3.46; Pt 1.12 -2.89 -2.27; S -0.54 2.15 -3.43; Pt 1.20 3.25 -2.21"}, "other site 1": {"energy_over_the_lowest_site_eV": 0.112, "nearest_neighbours_A": "1 S at 2.34, 1 S at 2.41, 1 S at 2.46, 1 S at 2.50, 1 Pt at 2.55, 1 Pt at 2.65, 1 Pt at 2.85", "height_over_the_clean_slab's_outermost_atom_A": 0.36, "most_displaced_atom_of_the_slab": "S, by 0.94 Å, with its neighbours 1 Nb at 2.34, 1 Pt at 2.44, 1 Pt at 2.49 Å", "adatom's_Bader_charge_e": 1.69, "adatom's_Hirshfeld_moment_muB": 0.62, "cell's_moment_muB": 1.0, "highest_filled_and_lowest_empty_level_at_the_sampled_k_points_from_the_vacuum_eV": {"r²SCAN+rVV10": [-5.21, -4.89]}, "atoms_around_the_adatom_A": "Nb 0.00 0.00 0.00; S -0.42 2.29 0.20; S -1.57 -1.82 0.16; S 2.01 -1.42 -0.16; S 0.05 -0.24 -2.49; Pt -1.76 1.06 -1.51; Pt 2.02 0.64 -1.59; Pt 0.16 -2.45 -1.43; S -3.53 1.95 -0.35; S 3.73 1.70 -0.41; Pt 0.07 3.87 -1.59"}, "other site 2": {"energy_over_the_lowest_site_eV": 0.984, "place": "the site above a chalcogen of the lower plane", "nearest_neighbours_A": "3 S at 2.28, 3 Pt at 2.95", "height_over_the_clean_slab's_outermost_atom_A": 0.94, "most_displaced_atom_of_the_slab": "S, by 0.19 Å", "adatom's_Bader_charge_e": 1.35, "adatom's_Hirshfeld_moment_muB": 0.92, "cell's_moment_muB": 1.0, "highest_filled_and_lowest_empty_level_at_the_sampled_k_points_from_the_vacuum_eV": {"r²SCAN+rVV10": [-4.86, -4.72]}, "atoms_around_the_adatom_A": "Nb 0.00 0.00 0.00; S 0.00 2.14 -0.78; S -1.85 -1.07 -0.79; S 1.85 -1.07 -0.79; Pt -1.80 1.04 -2.10; Pt 0.00 -2.08 -2.10; Pt 1.80 1.04 -2.10; S 0.00 0.00 -3.30"}, "rearranged structure": {"energy_over_the_lowest_site_eV": -2.107, "place": "beneath the surface", "nearest_neighbours_A": "1 S at 2.35, 1 S at 2.37, 1 S at 2.45, 1 Pt at 2.47, 1 S at 2.50", "height_over_the_clean_slab's_outermost_atom_A": -0.8, "most_displaced_atom_of_the_slab": "Pt, by 1.95 Å, with its neighbours 2 S at 2.25, 1 Nb at 2.47 Å", "adatom's_Bader_charge_e": 1.83, "adatom's_Hirshfeld_moment_muB": 0.62, "cell's_moment_muB": 1.0, "highest_filled_and_lowest_empty_level_at_the_sampled_k_points_from_the_vacuum_eV": {"r²SCAN+rVV10": [-5.29, -5.03]}, "atoms_around_the_adatom_A": "Nb 0.00 0.00 0.00; S -1.66 1.24 1.12; S 0.31 -2.14 0.97; S 2.07 1.06 0.77; Pt 0.90 0.40 -2.27; S -1.56 -1.04 -1.65; S 0.24 2.53 -1.99; Pt -3.24 0.03 -0.30; S 2.43 -1.24 -2.02; Pt -1.49 -3.05 -0.35; Pt -1.49 3.12 -0.41; Pt 2.06 -3.03 -0.46; Pt 2.04 3.12 -0.49; Pt 3.83 0.01 -0.49; S -3.26 -2.03 0.91; S -3.26 2.05 -1.59"}}, "clean_surface": {"band_edges_on_a_Γ_centred_3x3_mesh_from_the_vacuum_eV": {"r²SCAN+rVV10": [-6.68, -4.6], "HSE06+D3(BJ)": [-7.04, -4.33]}, "the_same_at_the_k_points_of_the_adatom's_runs,_which_can_miss_the_edges": {"r²SCAN+rVV10": [-6.68, -4.6], "HSE06+D3(BJ)": [-7.08, -4.33]}}, "free_atom": {"moment_muB": {"r²SCAN+rVV10": 5.0, "rev-vdW-DF2": 5.0, "PBEsol": 5.0, "HSE06+D3(BJ)": 5.0}, "has_fractional_occupations_in": ["rev-vdW-DF2", "PBEsol"]}, "notes_on_the_results": {"doubts": ["The search met a structure in which the atom has gone beneath the surface, or displaced or reacted with its atoms, and which is 2.11 eV lower in r²SCAN+rVV10. So any barriers are those of a metastable adatom, and the barrier to that structure, which wasn't calculated, may be lower.", "In r²SCAN+rVV10 a path between sites that is lower than the hop leads down into a rearranged structure, on the corrected potential. It wasn't counted as a hop, so the atom may well sink or react before it hops, and no rates are given.", "In r²SCAN+rVV10, rev-vdW-DF2, PBEsol and HSE06+D3(BJ) the spin differs between a site and its saddle. The barrier assumes that it changes freely, and a crossing of the two states elsewhere on the path could lie higher."]}, "run_times": ["r²SCAN+rVV10 scan of a sheet's lattice constant in the DFT code (3 atoms): 19 s on 8 vCPUs (AMD EPYC).", "r²SCAN+rVV10 relaxation of a clean slab (48 atoms): 124 s on 16 vCPUs (AMD EPYC).", "search for sites and paths on the learned potential PET-MAD-S v1.6.0 (49 atoms): 104 s on 8 vCPUs (Intel Xeon).", "r²SCAN+rVV10 single points that steer the search in the DFT code, 11 runs (49 atoms): 17 to 28 s each on one H100.", "search for sites and paths on the learned potential PET-OMat-S v1.0.0, corrected to the DFT points so far, 2 runs (49 atoms): 4,735 to 9,146 s each on 8 vCPUs (Intel Xeon).", "search for sites and paths on the learned potential PET-OMat-S v1.0.0, corrected to the DFT points so far, 4 runs (49 atoms): 4,053 to 18,921 s each on 16 vCPUs (AMD EPYC).", "r²SCAN+rVV10 points that settle a minimum, and its search for lower states, in the DFT code, 4 runs (49 atoms): 39 to 69 s each on one H100.", "r²SCAN+rVV10 points that settle a saddle, and its search for lower states, in the DFT code, 3 runs (49 atoms): 40 to 78 s each on one H100.", "r²SCAN+rVV10 single point of a clean slab, with the search for lower states, in the DFT code (48 atoms): 245 s on 16 vCPUs (AMD EPYC 9755).", "r²SCAN+rVV10 states of a free atom in the DFT code (1 atoms): 95 s on 8 vCPUs (AMD EPYC).", "r²SCAN+rVV10 single point of a clean slab, for its band edges, in the DFT code (48 atoms): 8 s on one H100.", "rev-vdW-DF2 scan of a sheet's lattice constant in the DFT code (3 atoms): 51 s on 8 vCPUs (Intel Xeon).", "rev-vdW-DF2 relaxation of a clean slab, 2 runs (48 atoms): 15 to 245 s each on 16 vCPUs (Intel Xeon).", "rev-vdW-DF2 single point of a clean slab, with the search for lower states, in the DFT code (48 atoms): 75 s on 16 vCPUs (AMD EPYC 9755).", "rev-vdW-DF2 states of a free atom in the DFT code (1 atoms): 267 s on 8 vCPUs (AMD EPYC).", "rev-vdW-DF2 points that settle a minimum, and its search for lower states, in the DFT code, 2 runs (49 atoms): 26 to 31 s each on one H100.", "rev-vdW-DF2 points that settle a saddle, and its search for lower states, in the DFT code (49 atoms): 32 s on one H100.", "PBEsol scan of a sheet's lattice constant in the DFT code (3 atoms): 34 s on 8 vCPUs (Intel Xeon).", "PBEsol relaxation of a clean slab, 2 runs (48 atoms): 13 to 53 s each on 16 vCPUs (AMD EPYC, Intel Xeon).", "PBEsol single point of a clean slab, with the search for lower states, in the DFT code (48 atoms): 61 s on 16 vCPUs (AMD EPYC 9755).", "PBEsol states of a free atom in the DFT code (1 atoms): 28 s on 8 vCPUs (AMD EPYC).", "PBEsol points that settle a minimum, and its search for lower states, in the DFT code, 2 runs (49 atoms): 33 to 35 s each on one H100.", "PBEsol points that settle a saddle, and its search for lower states, in the DFT code (49 atoms): 56 s on one H100.", "HSE06+D3(BJ) single point of a clean slab, with the search for lower states, in the DFT code (48 atoms): 33 s on one H100.", "HSE06+D3(BJ) states of a free atom in the DFT code (1 atoms): 329 s on 8 vCPUs (AMD EPYC 9755).", "HSE06+D3(BJ) single point of a clean slab, for its band edges, in the DFT code (48 atoms): 9 s on one H100.", "HSE06+D3(BJ) single points, with the search for lower states, in the DFT code (49 atoms): 56 s on one H100."]}